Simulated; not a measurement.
{"formula": "Mg10Si3O14(OH)4", "space_group": "Pnnm", "property": "the elastic constants, and the bulk, shear and Young's moduli", "method": {"name": "small strains, starting from the crystal as relaxed in BEEF-vdW", "program": "VASP 6.6.1", "run_in": "BEEF-vdW", "as_run": ["VASP strained the relaxed crystal, in BEEF-vdW."], "in_general": "The cell is strained slightly along each independent direction, its atoms are relaxed, and the elastic constants are read from the stresses, in the ground state's own method and magnetic order. The moduli are Hill's means for a dense polycrystal at 0 K. They say how a perfect crystal gives at first, and nothing of when it yields or breaks. Our DFT code, VASP or ABINIT gives the forces and stresses, and our own scripts fit the constants to them. Outside our DFT code they also relax the atoms, and they correct VASP's stress for its cutoff."}, "notes": ["VASP strained the relaxed crystal, in BEEF-vdW."], "structure": {"cell": {"a": 5.181, "b": 14.182, "c": 8.849}, "sites": [["Mg", "4e", 0, 0, 0.3421], ["Mg", "4f", 0, 0.5, 0.3211], ["Mg", "4g", 0.33, 0.1739, 0], ["Mg", "8h", 0.1583, 0.823, 0.1763], ["H", "8h", 0.0771, 0.1925, 0.3972], ["Si", "2a", 0, 0, 0], ["Si", "4g", 0.0143, 0.3767, 0], ["O", "4g", 0.0077, 0.2594, 0], ["O", "4g", 0.2905, 0.5856, 0], ["O", "4g", 0.3046, 0.9208, 0], ["O", "8h", 0.018, 0.2476, 0.3414], ["O", "8h", 0.1437, 0.0731, 0.1446], ["O", "8h", 0.1675, 0.4133, 0.1557]], "relaxed_in": "BEEF-vdW", "starting_structure": "a published one from the Crystallography Open Database, whose coordinates are uncertain"}, "values": {"bulk_modulus_in_GPa": 134, "shear_modulus_in_GPa": 88, "Young's_modulus_in_GPa": 216}, "notes_on_the_results": {"notes": ["Elastic constants in GPa (atoms relaxed under strains of about 1%, x along a and y in the plane of a and b): C₁₁ = 257, C₁₂ = 59.2, C₁₃ = 82.5, C₂₂ = 279, C₂₃ = 65.5, C₃₃ = 259, C₄₄ = 79.3, C₅₅ = 86.2, C₆₆ = 80.5.", "A polycrystal, by Hill's mean: bulk modulus 134 GPa, shear modulus 87.9 GPa, Young's modulus 216 GPa, Poisson's ratio 0.23."]}, "run_times": {"this_calculation": ["The learned potential PET-OMat, finite-difference Hessian to precondition DFT's relaxation, 7 runs (70 atoms): 23 to 60 s each on 4 vCPUs (AMD EPYC), summing to 6.3 min.", "VASP, BEEF-vdW relaxation in a fixed cell for the elastic constants, 7 runs (70 atoms, 30 k-points): from 17 min (1 step) to 76 min (5 steps) on 32 vCPUs, summing to 5.3 h.", "Together these used 169 vCPU-hours."]}}